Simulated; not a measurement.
{"formula": "Lu2Mo3O12", "space_group": "Pbcn", "property": "point defect", "of": {"defect": "Zr on Lu's site"}, "method": {"name": "r²SCAN supercell at one k-point, searched from several starting structures in PBEsol, corrected for its size, and set against HSE06's band edges", "program": "VASP 6.6.1, with our DFT code for the band edges and the permittivity, and pydefect 0.10.1 for the correction"}, "notes": ["Charges from +1 to −3 were calculated, in a supercell of 68 atoms whose images lie 9.9 Å apart. There, at one mean-value k-point, away from Γ, VASP relaxed 21 defect structures with PBEsol, and then, with r²SCAN, the best at each charge that the defect held. A relaxation stops, often at its first step in the second functional, once it is predicted to gain under 4 meV more in the first or 8 meV in the second, and that gain is counted. One that runs out of steps may have up to 50 meV left. The size correction (after Kumagai and Oba) uses a static permittivity of 6.7 to 7.3 by axis.", "Where Zr has a partly filled d or f shell, its levels are less sure, since r²SCAN misplaces such a shell.", "Each charge's spin was chosen at a k-point that splits degenerate levels, and in PBEsol unless another came close there, so a higher one may be the true one. Only the nearest neighbours are listed, so longer bonds may be left out. In such a compound of Mo, HSE06's gap may be too wide as well as too narrow, and the levels' depths err with it. The edges' error also passes into the formation energies of charged states, and of those with a shallow or localised carrier.", "The remaining notes are on the crystal's structure and ground state.", "In a wide-gap oxide of Ti, V, Nb, Ta, Mo or W, the gap in r²SCAN is typically 0 to 15% below the measured edge of absorption, by our tests."], "caution": "Some of these results are doubtful; see the notes after them.", "values": {"host_band_gap_eV": 5.49, "stable_charges": [1, 0], "further_charges_may_be_stable": true, "transition_levels": [{"charges": "+1/0", "above_valence_band_eV": 4.67, "below_conduction_band_eV": 0.82}], "formation_energy_with_fermi_level_at_valence_band_top_eV": {"+1": -3.36, "0": 1.3}, "formation_energy_with_fermi_level_in_mid_gap_eV": -0.62, "growth_for_these_energies": {"favours_the_defect": "most", "chemical_potentials_from_elements_at_0_K_eV": {"Zr": -6.98, "Lu": -7.11}, "in_equilibrium_with": ["solid Mo₄O₁₁ from OQMD", "solid MoO₂ from the Materials Project", "solid ZrO₂ from the Materials Project"]}, "unpaired_electrons": {"+1": 0, "0": 1}, "capture_of_a_carrier": {"charge_before": 0, "captures": "hole", "zero_phonon_line_eV": 4.67, "relaxation_energy_eV": 0.41, "mean_phonon_energy_meV": 92, "huang_rhys_factor": 4.4, "classical_barrier_to_nonradiative_capture_eV": 11.16, "emission_peak_if_radiative_eV": 4.26, "emission_width_at_300_K_eV": 0.47}}, "structure": {"cell": {"a": 13.753, "b": 9.877, "c": 9.982}, "sites": [["Lu", "8d", 0.1183, 0.2492, 0.0338], ["Mo", "4c", 0, 0.974, 0.25], ["Mo", "8d", 0.1439, 0.3939, 0.383], ["O", "8d", 0.0312, 0.3221, 0.4268], ["O", "8d", 0.0602, 0.1286, 0.8682], ["O", "8d", 0.0858, 0.0778, 0.1684], ["O", "8d", 0.1399, 0.4298, 0.9102], ["O", "8d", 0.1668, 0.3616, 0.2122], ["O", "8d", 0.2364, 0.3216, 0.4826]], "relaxed_in": "r²SCAN", "starting_structure": "a calculated one from the Materials Project"}, "ground_state": {"method": "r²SCAN", "program": "our DFT code", "energy_above_hull_meV_per_atom": 0, "magnetic_order": "none"}, "notes_on_the_results": {"notes": ["Aligned by the mean electrostatic potential, HSE06's valence-band top lies 0.72 eV below r²SCAN's, and its conduction-band bottom 0.37 eV above r²SCAN's, whose gap is 4.39 eV with the supercell's settings. Unless it is said below, a deep level stays put while those edges move, so its depth changes by that edge's shift.", "At a charge of +1, it has 6 O at 2.07 to 2.12 Å, where Lu had 6 O at 2.18 to 2.21 Å. At a charge of 0, with one unpaired electron and 71% of the atoms' spin on four Mo and one Zr, it has 6 O at 2.08 to 2.12 Å, where Lu had 6 O at 2.18 to 2.21 Å. At a charge of −1, with two unpaired electrons and 79% of the atoms' spin on six Mo and one Zr, it has 6 O at 2.08 to 2.13 Å, where Lu had 6 O at 2.18 to 2.21 Å.", "At a charge of 0 the defect can capture a hole from the valence-band top, which frees 4.67 eV. The atoms then move, by 1.1 amu^½ Å in mass-weighted distance, and give 0.41 eV to phonons, so the emission peaks at 4.26 eV. Of that relaxation, 0.30 eV is the correction for the cell's size, mostly for the ions' polarisation beyond it. The motion and its forces are only those within the cell. By the forces that set off that motion, the phonons' mean energy is 92 meV, and so the Huang–Rhys factor is 4.4. That makes the band 0.46 eV wide at half its height in the cold, and 0.47 eV at 300 K. The two states' parabolas cross 11.2 eV up, which is the classical barrier to capture without light. Any error in HSE06's gap passes into these energies. Stiff modes rule the phonons' mean energy, so the Huang–Rhys factor is a lower bound. This isn't the light of a transition within Zr's own d or f shells, which wasn't calculated. The hole is taken from its band's edge, though by this method it first traps itself in this crystal, by 0.65 eV, which would lower the zero-phonon line by as much. In our tests in GaN, this method's emission peaks were 0.15 to 0.9 eV too low.", "At a charge of −1, but for the move of the conduction-band bottom to HSE06's, electrons are bound hardly more deeply than in the perfect crystal, if at all, and may lie on the host. So that charge isn't counted. Whether a charge more negative than 0 is stable isn't known, since that turns on an energy that this method can't give.", "These numbers aren't settled, and are only for information. With the Fermi level at the valence-band top, the formation energy came out at 6.48 eV at a charge of −1, 12.00 eV at −2 and 19.39 eV at −3. Counted from the valence-band top, the runs put the level (0/−1) at 5.18 eV.", "O₂ is taken as no richer than at 1000 K and 1 bar, and all else is at 0 K. With the Fermi level less than 3.36 eV above the valence-band top its energy is below zero, so it would form until it had pushed the Fermi level back."], "on_the_method": {"known_error": "Twenty donors' levels were 0.15 eV from measured ones on average, but the seven deeper than 0.1 eV were 0.4 off and the worst 1.4; formation energies were 0.5 eV off for Schottky and Frenkel pairs, nearly all in halides, and a like calculation of neutral oxygen vacancies was 0.8 eV off."}}, "run_times": {"this_property": ["Our DFT code, r²SCAN single point (68 atoms, 8 k-points): 43 s on 4 vCPUs (Intel Xeon 6975P-C).", "Our DFT code, HSE06 single point with band energies (68 atoms, 4 k-points, bands at 4 k-points): 17 min on 32 vCPUs (AMD EPYC).", "Our DFT code, r²SCAN single point with band energies (68 atoms, 3×3×3 k-mesh, bands at 4 k-points): 2.1 min on 4 vCPUs (Intel Xeon Platinum 8259CL).", "Our DFT code, r²SCAN DFPT Γ-point phonons, permittivity and Born charges with their ground state (68 atoms, 8 k-points, further k-points of its own for the field's response): 8.0 min on 16 vCPUs (AMD EPYC).", "pydefect, finite-size charge corrections, 27 runs: 2 to 3 s each on 4 vCPUs, summing to 60 s.", "Its runs, timed or not, include those on the perfect crystal, and any on an element, but not those behind its hull of competing phases."]}}